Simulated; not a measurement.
{"formula": "Mg6Rh5Zn", "space_group": "Immm", "property": "orbital make-up of the electronic states", "method": {"name": "r²SCAN, with Löwdin's projections of the states", "program": "our DFT code", "known_error": "In our tests on 61 crystals, our DFT code and VASP agreed within 0.05 eV on a centre and 1 point on a share nine times in ten, but another choice of orbitals often changes a share by 10 to 60% of itself, and typically moves a centre by 0.1 eV, or by 0.3 for an early metal's d and 0.7 for a metal's p."}, "notes": ["Our DFT code projects the states on free atoms' orbitals, made orthogonal by Löwdin's method, and our own script averages over energy, so counts and shares are approximate.", "A shell's centre is the mean energy of the middle 80% of its filled states, over all its element's atoms, and its marks are the means around their 10% and 90% points. Its count includes its share of the bonds, so a formally empty shell has one too.", "In our tests against measurement (in arXiv:1505.05245 and arXiv:2007.11150), r²SCAN put the d states of Zn and Cd 1.6 to 3.2 eV too high.", "Energies are from the Fermi level, and states are counted down to −12 eV, or −17 for Zn 3d. A shell may have gaps between its marks, so its centre is a mean and needn't be a level. Weight in a distant band can pull a mark far out, and the centre too.", "Densities of states are of both spins, and are converged to about 5%, except beside narrow peaks and in dips. Those at the Fermi level are averaged over about 0.1 eV, so beside a steep edge they take in its tail."], "caution": "Some of these results are doubtful; see the notes after them.", "values": {"filled_shells": {"Rh 4d": {"electrons_per_atom": 8.9, "centre_eV": -1.87, "lower_mark_eV": -3.3, "upper_mark_eV": -0.8}, "Zn 3d": {"electrons_per_atom": 10.0, "centre_eV": -7.43, "lower_mark_eV": -7.5, "upper_mark_eV": -7.4}}, "states_at_the_fermi_level_per_eV_per_atom": 0.34, "mean_states_per_eV_per_atom_in_ranges_from_the_fermi_level": {"−1.5 to 0 eV": 1.2, "−0.3 to 0 eV": 0.37, "0 to 0.3 eV": 0.28, "0 to 1.5 eV": 0.29}, "shares_at_the_fermi_level_percent": {"Rh 4d": 53, "the rest": 47}, "states_at_the_fermi_level_per_eV_per_atom_of_its_element": {"Rh 4d": 0.43, "Zn 3d": 0.005}}, "structure": {"cell": {"a": 4.357, "b": 6.326, "c": 13.029}, "sites": [["Mg", "4g", 0, 0.2324, 0], ["Mg", "8l", 0, 0.2587, 0.328], ["Rh", "2b", 0, 0.5, 0.5], ["Rh", "4i", 0, 0, 0.1676], ["Rh", "4j", 0.5, 0, 0.3452], ["Zn", "2c", 0.5, 0.5, 0]], "relaxed_in": "r²SCAN", "starting_structure": "a calculated one from the Alexandria database"}, "ground_state": {"method": "r²SCAN", "program": "our DFT code", "energy_above_hull_meV_per_atom": 0, "magnetic_order": "none"}, "notes_on_the_results": {"notes": ["Within 1.5 eV of the Fermi level the density of states, per eV and atom and averaged over about 0.1 eV, is highest (2.11) at −1.15 eV. It stays above half of that from −2.08 to −0.68 eV, which reaches beyond those 1.5 eV. Within 1.5 eV of the Fermi level it is lowest (0.18) at +0.65 eV.", "The rest of the states lies in shells that aren't named, such as most elements' outer s, or in no orbital, as between the atoms. At the Fermi level it is so large that the named shells are a poor description. Most metals' empty p shells aren't projected on, so their neighbours' counts and shares take in part of that weight."]}, "run_times": {"this_property": ["Our DFT code, r²SCAN single point with density of states (12 atoms, 9×9×9 k-mesh, 16×16×16 k-mesh for the density of states): 53 s on 16 vCPUs (AMD EPYC)."]}}